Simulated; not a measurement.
{"material": "Bi(0001) on ZrN(001) (rock salt structure)", "family": "metal films on conducting carbides and nitrides", "design": {"metal": "Bi(0001)", "substrate": "ZrN(001)"}, "interface": "Bi(0001) on ZrN(001) (rock salt structure)", "metal_structure": "α-arsenic", "model": "A clean film on a clean face, at 0 K. It is strained to a common cell with at least six of its atoms to a layer, and never to a smaller one or a multiple of that, even where the two lattices match, so it usually meets the face at many different sites. The work of adhesion is the work to part them, or twice the metal's surface energy if that is less. The contact angle follows from it by the Young–Dupré equation.", "method": "r²SCAN+rVV10 with PAW, in the DFT code. The learned potential PET-MAD searched for the face's reconstruction and the film's placing, and DFT relaxed the lowest that it found, with the ceramic's lower half held and the film's outer layers rigid. There is no dipole correction. Each material's crystal, the ceramic's surface energy and the metal's were calculated once beforehand, and aren't among this design's timed runs. The crystals are from the DFT code, and a surface energy whose method isn't given above is from the DFT code.", "check_against_measurements": {"summary": "The work of adhesion was compared with published wetting, mostly read at second hand (Samsonov 1980, Xiao 1996, Nicholas 1998, Frage 2002, and others). Nearly all is of liquid drops, whose works were divided by 0.78, the median ratio of the liquids' measured tensions to the calculated surface energies. Only six pairs on these crystals were scored, too few for a verdict. Changes between Ag, Cu, Co and Ni on TiN were 0.89 J/m² off, against 1.68 for predicting none. The one change of substrate was 2.7 J/m² off, against a single doubtful angle for Co on ZrN, so the least change is supported only for a change of metal. On TiN and TiC, Ag, Cu, Co and Sn came out 0.5 to 1.2 J/m² too high. Pairs that reacted in the laboratory or were disputed were left out, though some are allowed here, such as Co on TiC. The angle was not scored, and the height is unchecked. Those six are all on the rock salt structure. Two that were found later, Cu on Mo₂C and Ag on Ti₂SnC, were missed by 0.1 and 0.2 J/m². The second was calculated to wet fully, so its value is just twice silver's surface energy. The other structures are unchecked, as are films of Sb, Bi and compounds.", "properties": {"work of adhesion": {"bar": "missed, with an error in a change of 1.30 J/m² where at most 0.45 was allowed, on 4 independent changes where 8 were needed", "least_change_taken_as_resolved": "1.5 J/m²"}}}, "warnings": ["There is no spin–orbit coupling, which weakens the bonds of metallic bismuth, and lowers the conduction edge of a compound of lead or bismuth."], "work_of_adhesion_J_per_m2": 0.62, "work_to_part_J_per_m2": 1.0, "work_to_part_before_sides_relax_J_per_m2": 1.53, "work_to_part_by_PET_MAD_J_per_m2": 0.56, "given_back_as_sides_relax_J_per_m2": {"film": 0.31, "ceramic": 0.23}, "contact_angle_degrees": 0, "metal_surface_energy_J_per_m2": 0.31, "ceramic_surface_energy_mean_of_both_faces_J_per_m2": 1.92, "first_layer_above_highest_ceramic_atom_angstrom": 2.89, "first_layer_to_nearest_ceramic_atom": {"Bi–Zr": {"least_angstrom": 3.05, "mean_angstrom": 3.17, "film_atoms": 7, "film_atoms_near_the_least": 7, "near_means_within_angstrom": 0.35}, "Bi–N": {"least_angstrom": 3.19, "mean_angstrom": 3.44, "film_atoms": 7, "film_atoms_near_the_least": 5, "near_means_within_angstrom": 0.35}}, "in_the_top_angstrom_of_a_cell_of_the_bare_face": "1 N and 1 Zr", "area_angstrom2": 125.7, "film_principal_strains": [0.0503, -0.0339], "angle_as_laid_between_film_shortest_in_plane_bond_and_face_shortest_repeat_degrees": 11.3, "k_mesh": [6, 1, 1], "crystals": ["Bi is indexed in R-3m, with a = 4.521 Å, c = 12.034 Å, as DFT relaxed it. It started from the Crystallography Open Database's entry 9009658, which PET-MAD relaxed first."], "structure_relaxed_by_PET_MAD": {"cell_angstrom": [[3.237, 3.237, 0.0], [-19.419, 19.419, 0.0], [0.0, 0.0, 30.777]], "elements": ["Zr", "Zr", "Zr", "Zr", "Zr", "Zr", "Zr", "Zr", "Zr", "Zr", "Zr", "Zr", "N", "N", "N", "N", "N", "N", "N", "N", "N", "N", "N", "N", "Zr", "Zr", "Zr", "Zr", "Zr", "Zr", "Zr", "Zr", "Zr", "Zr", "Zr", "Zr", "N", "N", "N", "N", "N", "N", "N", "N", "N", "N", "N", "N", "Zr", "Zr", "Zr", "Zr", "Zr", "Zr", "Zr", "Zr", "Zr", "Zr", "Zr", "Zr", "N", "N", "N", "N", "N", "N", "N", "N", "N", "N", "N", "N", "Zr", "Zr", "Zr", "Zr", "Zr", "Zr", "Zr", "Zr", "Zr", "Zr", "Zr", "Zr", "N", "N", "N", "N", "N", "N", "N", "N", "N", "N", "N", "N", "Bi", "Bi", "Bi", "Bi", "Bi", "Bi", "Bi", "Bi", "Bi", "Bi", "Bi", "Bi", "Bi", "Bi", "Bi", "Bi", "Bi", "Bi", "Bi", "Bi", "Bi", "Bi", "Bi", "Bi", "Bi", "Bi", "Bi", "Bi", "Bi", "Bi", "Bi", "Bi", "Bi", "Bi", "Bi", "Bi", "Bi", "Bi", "Bi", "Bi", "Bi", "Bi"], "positions_angstrom": [[-14.565, 17.801, 5.649], [-14.565, 21.037, 5.649], [-11.328, 14.564, 5.649], [-11.328, 17.801, 5.649], [-8.092, 11.328, 5.649], [-8.092, 14.564, 5.649], [-4.855, 8.091, 5.649], [-4.855, 11.328, 5.649], [-1.618, 4.854, 5.649], [-1.618, 8.091, 5.649], [1.618, 1.618, 5.649], [1.618, 4.854, 5.649], [-16.182, 19.419, 5.5], [-16.182, 22.655, 5.5], [-12.946, 16.182, 5.5], [-12.946, 19.419, 5.5], [-9.709, 12.946, 5.5], [-9.709, 16.182, 5.5], [-6.473, 9.709, 5.5], [-6.473, 12.946, 5.5], [-3.236, 6.472, 5.5], [-3.236, 9.709, 5.5], [0.0, 3.236, 5.5], [0.0, 6.472, 5.5], [-16.183, 16.183, 7.828], [-16.183, 19.419, 7.828], [-12.946, 12.946, 7.828], [-12.946, 16.183, 7.828], [-9.71, 9.71, 7.828], [-9.71, 12.946, 7.828], [-6.473, 6.473, 7.828], [-6.473, 9.71, 7.828], [-3.236, 3.236, 7.828], [-3.236, 6.473, 7.828], [0.0, 0.0, 7.828], [-0.0, 3.236, 7.828], [-14.564, 17.801, 7.828], [-17.801, 17.801, 7.828], [-11.328, 14.564, 7.828], [-14.564, 14.564, 7.828], [-8.091, 11.328, 7.828], [-11.328, 11.328, 7.828], [-4.855, 8.091, 7.828], [-8.091, 8.091, 7.828], [-1.618, 4.855, 7.828], [-4.855, 4.855, 7.828], [1.618, 1.618, 7.828], [-1.618, 1.618, 7.828], [-14.566, 17.804, 10.09], [-17.81, 17.814, 10.11], [-11.31, 14.568, 10.104], [-14.557, 14.565, 10.094], [-8.093, 11.325, 10.108], [-11.32, 11.342, 10.108], [-4.874, 8.088, 10.105], [-8.102, 8.073, 10.106], [-1.616, 4.855, 10.093], [-4.86, 4.858, 10.092], [1.619, 1.62, 10.119], [-1.61, 1.61, 10.109], [-16.177, 19.422, 10.213], [0.004, 0.002, 10.219], [-12.935, 16.183, 10.204], [-16.182, 16.186, 10.194], [-9.693, 12.956, 10.207], [-12.932, 12.959, 10.199], [-6.486, 9.695, 10.205], [-9.708, 9.706, 10.208], [-3.238, 6.477, 10.194], [-6.483, 6.46, 10.214], [0.002, 3.239, 10.205], [-3.23, 3.236, 10.201], [-12.946, 19.424, 12.349], [-16.172, 19.416, 12.414], [-9.688, 16.197, 12.396], [-12.933, 16.185, 12.376], [-6.476, 12.94, 12.373], [-9.682, 12.962, 12.415], [-3.251, 9.686, 12.416], [-6.499, 9.684, 12.413], [0.002, 6.475, 12.37], [-3.245, 6.476, 12.357], [3.24, 3.237, 12.442], [-0.002, 3.242, 12.4], [-14.54, 17.773, 12.359], [-17.788, 17.803, 12.426], [-11.296, 14.582, 12.416], [-14.58, 14.588, 12.391], [-8.089, 11.318, 12.425], [-11.301, 11.363, 12.427], [-4.884, 8.066, 12.42], [-8.122, 8.049, 12.416], [-1.641, 4.886, 12.381], [-4.824, 4.846, 12.379], [-17.8, 21.042, 12.454], [-1.617, 1.618, 12.422], [-23.376, 31.846, 15.548], [-22.28, 27.743, 15.48], [-17.107, 26.619, 15.4], [-16.152, 22.532, 15.702], [-11.855, 21.787, 15.441], [-10.172, 17.045, 15.413], [-28.346, 32.54, 15.605], [-26.055, 31.128, 17.077], [-21.469, 30.146, 17.229], [-19.901, 26.113, 16.678], [-15.436, 25.016, 17.333], [-14.181, 20.826, 17.268], [-9.752, 19.81, 16.618], [-27.64, 35.033, 17.239], [-25.324, 33.605, 19.653], [-23.937, 29.444, 19.653], [-19.314, 28.519, 19.653], [-17.927, 24.358, 19.653], [-13.303, 23.433, 19.653], [-11.916, 19.272, 19.653], [-10.529, 15.111, 19.653], [-23.321, 31.91, 21.266], [-21.934, 27.749, 21.266], [-17.31, 26.824, 21.266], [-15.923, 22.663, 21.266], [-11.299, 21.738, 21.266], [-9.912, 17.577, 21.266], [-27.944, 32.835, 21.266], [-25.941, 31.139, 23.664], [-21.317, 30.215, 23.664], [-19.93, 26.053, 23.664], [-15.306, 25.129, 23.664], [-13.92, 20.968, 23.664], [-9.296, 20.043, 23.664], [-27.328, 35.301, 23.664], [-25.324, 33.605, 25.277], [-23.937, 29.444, 25.277], [-19.314, 28.519, 25.277], [-17.927, 24.358, 25.277], [-13.303, 23.433, 25.277], [-11.916, 19.272, 25.277], [-10.529, 15.111, 25.277]]}, "structure_relaxed_by_DFT": {"cell_angstrom": [[3.237, 3.237, 0.0], [-19.419, 19.419, 0.0], [0.0, 0.0, 30.777]], "elements": ["Zr", "Zr", "Zr", "Zr", "Zr", "Zr", "Zr", "Zr", "Zr", "Zr", "Zr", "Zr", "N", "N", "N", "N", "N", "N", "N", "N", "N", "N", "N", "N", "Zr", "Zr", "Zr", "Zr", "Zr", "Zr", "Zr", "Zr", "Zr", "Zr", "Zr", "Zr", "N", "N", "N", "N", "N", "N", "N", "N", "N", "N", "N", "N", "Zr", "Zr", "Zr", "Zr", "Zr", "Zr", "Zr", "Zr", "Zr", "Zr", "Zr", "Zr", "N", "N", "N", "N", "N", "N", "N", "N", "N", "N", "N", "N", "Zr", "Zr", "Zr", "Zr", "Zr", "Zr", "Zr", "Zr", "Zr", "Zr", "Zr", "Zr", "N", "N", "N", "N", "N", "N", "N", "N", "N", "N", "N", "N", "Bi", "Bi", "Bi", "Bi", "Bi", "Bi", "Bi", "Bi", "Bi", "Bi", "Bi", "Bi", "Bi", "Bi", "Bi", "Bi", "Bi", "Bi", "Bi", "Bi", "Bi", "Bi", "Bi", "Bi", "Bi", "Bi", "Bi", "Bi", "Bi", "Bi", "Bi", "Bi", "Bi", "Bi", "Bi", "Bi", "Bi", "Bi", "Bi", "Bi", "Bi", "Bi"], "positions_angstrom": [[-14.565, 17.801, 5.649], [-14.565, 21.037, 5.649], [-11.328, 14.564, 5.649], [-11.328, 17.801, 5.649], [-8.092, 11.328, 5.649], [-8.092, 14.564, 5.649], [-4.855, 8.091, 5.649], [-4.855, 11.328, 5.649], [-1.618, 4.854, 5.649], [-1.618, 8.091, 5.649], [1.618, 1.618, 5.649], [1.618, 4.854, 5.649], [-16.182, 19.419, 5.5], [-16.182, 22.655, 5.5], [-12.946, 16.182, 5.5], [-12.946, 19.419, 5.5], [-9.709, 12.946, 5.5], [-9.709, 16.182, 5.5], [-6.473, 9.709, 5.5], [-6.473, 12.946, 5.5], [-3.236, 6.472, 5.5], [-3.236, 9.709, 5.5], [0.0, 3.236, 5.5], [0.0, 6.472, 5.5], [-16.183, 16.183, 7.828], [-16.183, 19.419, 7.828], [-12.946, 12.946, 7.828], [-12.946, 16.183, 7.828], [-9.71, 9.71, 7.828], [-9.71, 12.946, 7.828], [-6.473, 6.473, 7.828], [-6.473, 9.71, 7.828], [-3.236, 3.236, 7.828], [-3.236, 6.473, 7.828], [0.0, 0.0, 7.828], [0.0, 3.236, 7.828], [-14.564, 17.801, 7.828], [-17.801, 17.801, 7.828], [-11.328, 14.564, 7.828], [-14.564, 14.564, 7.828], [-8.091, 11.328, 7.828], [-11.328, 11.328, 7.828], [-4.855, 8.091, 7.828], [-8.091, 8.091, 7.828], [-1.618, 4.855, 7.828], [-4.855, 4.855, 7.828], [1.618, 1.618, 7.828], [-1.618, 1.618, 7.828], [-14.552, 17.794, 10.104], [-17.803, 17.806, 10.102], [-11.318, 14.577, 10.096], [-14.548, 14.561, 10.106], [-8.091, 11.321, 10.106], [-11.323, 11.341, 10.107], [-4.876, 8.08, 10.1], [-8.102, 8.073, 10.097], [-1.611, 4.85, 10.102], [-4.85, 4.842, 10.102], [1.622, 1.62, 10.108], [-1.615, 1.624, 10.1], [-16.174, 19.414, 10.178], [0.002, 0.003, 10.179], [-12.935, 16.189, 10.22], [-16.176, 16.183, 10.211], [-9.7, 12.954, 10.183], [-12.933, 12.957, 10.161], [-6.488, 9.694, 10.182], [-9.712, 9.706, 10.186], [-3.242, 6.468, 10.211], [-6.483, 6.448, 10.189], [0.004, 3.24, 10.167], [-3.235, 3.24, 10.219], [-12.943, 19.418, 12.393], [-16.193, 19.436, 12.414], [-9.672, 16.181, 12.389], [-12.92, 16.175, 12.515], [-6.482, 12.945, 12.37], [-9.68, 12.953, 12.405], [-3.274, 9.695, 12.419], [-6.499, 9.688, 12.404], [0.01, 6.466, 12.514], [-3.246, 6.457, 12.409], [3.249, 3.23, 12.412], [0.024, 3.224, 12.392], [-14.533, 17.779, 12.306], [-17.797, 17.797, 12.373], [-11.29, 14.589, 12.345], [-14.561, 14.592, 12.347], [-8.088, 11.32, 12.389], [-11.298, 11.352, 12.391], [-4.913, 8.048, 12.348], [-8.128, 8.051, 12.36], [-1.633, 4.881, 12.335], [-4.85, 4.849, 12.31], [-17.798, 21.038, 12.408], [-1.601, 1.628, 12.353], [-23.492, 31.664, 15.493], [-22.657, 27.691, 15.262], [-16.746, 26.669, 15.292], [-16.147, 22.445, 15.643], [-12.191, 21.758, 15.274], [-9.958, 16.906, 15.34], [-28.207, 32.538, 15.544], [-26.12, 30.925, 17.043], [-21.614, 29.915, 17.088], [-19.75, 26.407, 15.728], [-15.388, 24.9, 17.288], [-14.289, 20.636, 17.157], [-9.732, 19.894, 15.791], [-27.441, 34.98, 17.206], [-25.367, 33.461, 19.428], [-23.98, 29.299, 19.428], [-19.356, 28.375, 19.428], [-17.969, 24.213, 19.428], [-13.345, 23.289, 19.428], [-11.958, 19.127, 19.428], [-10.571, 14.966, 19.428], [-23.363, 31.765, 21.041], [-21.976, 27.604, 21.041], [-17.352, 26.679, 21.041], [-15.965, 22.518, 21.041], [-11.342, 21.593, 21.041], [-9.954, 17.432, 21.041], [-27.987, 32.69, 21.041], [-25.983, 30.995, 23.439], [-21.359, 30.07, 23.439], [-19.972, 25.909, 23.439], [-15.349, 24.984, 23.439], [-13.962, 20.823, 23.439], [-9.338, 19.898, 23.439], [-27.37, 35.156, 23.439], [-25.367, 33.461, 25.052], [-23.98, 29.299, 25.052], [-19.356, 28.375, 25.052], [-17.969, 24.213, 25.052], [-13.345, 23.289, 25.052], [-11.958, 19.127, 25.052], [-10.571, 14.966, 25.052]]}, "work_of_adhesion_is_capped": "The calculated work to part is larger than the metal's own work of cohesion, so the work of adhesion is the latter. The work to part is the interface's, and a margin of under about 0.1 J/m² doesn't settle which would break first.", "run_times": ["search of a film's placings with PET-MAD (138 atoms): 66 s on 16 vCPUs (AMD EPYC).", "r²SCAN+rVV10 relaxation of a slab, 5 runs (42 to 138 atoms): 33 to 719 s each on 16 vCPUs (AMD EPYC, Intel Xeon).", "r²SCAN+rVV10 relaxation of a joined cell (138 atoms): 1,146 s on 16 vCPUs (AMD EPYC).", "r²SCAN+rVV10 relaxation of a bare slab, 2 runs (96 atoms): 209 to 513 s each on 16 vCPUs (AMD EPYC, Intel Xeon).", "r²SCAN+rVV10 relaxation of a bare film in the DFT code, 2 runs (42 atoms): 93 to 359 s each on 16 vCPUs (AMD EPYC)."]}